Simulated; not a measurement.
{"formula": "Cs2PSe5", "space_group": "P-1", "property": "spin–orbit splittings at the band edges", "method": {"name": "r²SCAN with spin–orbit coupling", "program": "dft", "known_error": "In our tests on 11 semiconductors with no atom heavier than tellurium, r²SCAN's split-off energies were typically 5% under the measured ones (in Carrier and Wei, arXiv:cond-mat/0403409), while its gaps are usually too narrow, and its spin splittings have had only one test against measurement (Sakano et al., arXiv:1205.3005)."}, "notes": ["The bands, and so the gap, were made self-consistent with spin–orbit coupling, with no atom moved.", "The crystal has an inversion, which with time reversal keeps every level twofold, so no band's spins are split.", "Coordinates of k are in the reciprocal axes of the conventional cell.", "The remaining notes are on the crystal's structure and ground state.", "The gap in r²SCAN+rVV10 is typically 20 to 30% too narrow, by our tests."], "values": {"r²SCAN_gap_without_the_coupling_eV": 1.73, "r²SCAN_gap_with_the_coupling_eV": 1.72, "valence_top_at": "near k = (0.24, −0.03, 0.47)", "conduction_bottom_at": "zone-boundary point k = (0, 0.5, 0.5)", "valence_spin_splitting_meV": 0, "valence_spin_splitting_coefficient_α_eV_Å": 0, "conduction_spin_splitting_meV": 0, "conduction_spin_splitting_coefficient_α_eV_Å": 0}, "structure": {"cell": {"a": 7.371, "b": 7.434, "c": 10.161, "alpha": 85.92, "beta": 88.45, "gamma": 86.04}, "sites": [["Cs", "2i", 0.1954, 0.3562, 0.361], ["Cs", "2i", 0.2176, 0.7789, 0.9676], ["P", "2i", 0.2514, 0.2886, 0.7799], ["Se", "2i", 0.0198, 0.1648, 0.7061], ["Se", "2i", 0.2708, 0.276, 0.9956], ["Se", "2i", 0.3069, 0.5421, 0.6732], ["Se", "2i", 0.4006, 0.8936, 0.4586], ["Se", "2i", 0.4897, 0.908, 0.2383]], "relaxed_in": "r²SCAN+rVV10", "starting_structure": "a calculated one from the Materials Project"}, "ground_state": {"method": "r²SCAN+rVV10", "program": "dft", "energy_above_hull_meV_per_atom": 1, "magnetic_order": "none"}, "notes_on_the_results": {"notes": ["Without the coupling, neither edge is a threefold level that lies clear of the other bands, so no split-off energy is given."]}, "run_times": {"this_property": ["r²SCAN single point, 2 runs (16 atoms): 26 s (18 k-points) and 41 s (75 k-points) on 4 vCPUs.", "r²SCAN single point with band energies, 2 runs (16 atoms, 18 k-points): 17 s (bands at 37 k-points) and 19 s (bands at 74 k-points) on 16 vCPUs (Intel Xeon).", "r²SCAN single point with band energies (16 atoms, 18 k-points, bands at 15 k-points): 13 s on 4 vCPUs (AMD EPYC 9R45).", "r²SCAN+SOC single point with band energies (16 atoms, 18 k-points, with a search for the band edges over many further k-points): 25 s on 16 vCPUs (AMD EPYC).", "Together these used 22 vCPU-minutes."]}}